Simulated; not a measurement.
{"formula": "Sr2InGaS5", "space_group": "Cmc2_1", "property": "electronic permittivity and Born charges", "method": {"name": "HSE06 perturbation theory, with the ions held, on the structure from r²SCAN", "program": "dft", "known_error": "In our tests of HSE06 on 19 crystals without moments, the electronic permittivity was typically 2% from the measured one, and at worst 35% too low."}, "notes": ["The indices and the reflectance, at normal incidence, hold well below the gap and above the vibrations, and the polarisability is by Clausius and Mossotti's relation. A single permittivity is a mean over directions, and the single index and the reflectance follow from the mean electronic permittivity. The principal indices are listed lowest first, and the birefringence is their spread.", "Tensors have x along a and y in the plane of a and b, and a Born tensor is that of the atom at its site's listed position, with a row for each direction of the field. An element's sites are numbered in the structure's order.", "The structure's stability wasn't tested in HSE06.", "The remaining notes are on the crystal's structure and ground state.", "The gap in r²SCAN is typically 20 to 30% too narrow, by our tests."], "caution": "Some of these results are doubtful; see the notes after them.", "structure": {"cell": {"a": 3.868, "b": 18.013, "c": 12.096}, "sites": [["Sr", "4a", 0, 0.1134, 0], ["Sr", "4a", 0, 0.1227, 0.3698], ["In", "4a", 0, 0.2186, 0.6521], ["Ga", "4a", 0, 0.4399, 0.2379], ["S", "4a", 0, 0.0471, 0.6324], ["S", "4a", 0, 0.2854, 0.0081], ["S", "4a", 0, 0.3171, 0.2971], ["S", "4a", 0, 0.3557, 0.6814], ["S", "4a", 0, 0.4979, 0.4005]], "relaxed_in": "r²SCAN", "starting_structure": "a calculated one from the Alexandria database"}, "values": {"electronic_permittivity": 5.26, "refractive_index": 2.29, "principal_refractive_indices": [2.259, 2.265, 2.355], "birefringence": 0.097, "reflectance_below_the_gap": 0.154, "electronic_polarisability_Å3_per_formula_unit": 29.5, "electronic_permittivity_tensor": [[5.55, 0, 0], [0, 5.1, 0], [0, 0, 5.13]], "born_charges_e": [{"site": "Sr1", "mean": 2.59, "tensor": [[2.36, 0, 0], [0, 2.61, 0.3], [0, 0.26, 2.8]]}, {"site": "Sr2", "mean": 2.64, "tensor": [[2.53, 0, 0], [0, 2.65, -0.26], [0, 0.2, 2.76]]}, {"site": "In", "mean": 3.33, "tensor": [[4.11, 0, 0], [0, 3.18, -0.29], [0, -0.21, 2.7]]}, {"site": "Ga", "mean": 2.56, "tensor": [[2.98, 0, 0], [0, 2.55, 0.18], [0, 0.37, 2.15]]}, {"site": "S1", "mean": -2.15, "tensor": [[-2.78, 0, 0], [0, -2.05, -0.14], [0, 0.03, -1.62]]}, {"site": "S2", "mean": -2.34, "tensor": [[-2.88, 0, 0], [0, -1.81, 0.16], [0, 0.25, -2.33]]}, {"site": "S3", "mean": -2.32, "tensor": [[-2.44, 0, 0], [0, -2.39, -0.21], [0, -0.26, -2.12]]}, {"site": "S4", "mean": -2.23, "tensor": [[-2.07, 0, 0], [0, -2.34, -0.04], [0, -0.07, -2.27]]}, {"site": "S5", "mean": -2.09, "tensor": [[-1.82, 0, 0], [0, -2.4, -0.14], [0, -0.24, -2.07]]}]}, "ground_state": {"method": "r²SCAN", "program": "dft", "energy_above_hull_meV_per_atom": 20, "magnetic_order": "none"}, "notes_on_the_results": {"notes": ["Those differ slightly, which adds to the error of any difference between the runs, and can by itself fail a check.", "The field's k-mesh was a little too coarse. So HSE06's response is corrected by two thirds of the change that r²SCAN shows from that mesh to a converged one, since HSE06's electronic permittivity changed by about that share in our tests. Uncorrected, the mean electronic permittivity is 5.13."]}, "run_times": {"this_property": ["HSE06 single point (18 atoms, 10 k-points): 21 s on 16 vCPUs (Intel Xeon).", "HSE06 DFPT permittivity and Born charges with their ground state (18 atoms, 10 k-points): 16 min on 16 vCPUs (Intel Xeon).", "r²SCAN DFPT permittivity and Born charges with their ground state (18 atoms, 10 k-points): 32 s on 16 vCPUs (AMD EPYC).", "r²SCAN DFPT permittivity and Born charges with their ground state (18 atoms, 40 k-points, further k-points of its own for the field's response): 53 s on 16 vCPUs (AMD EPYC).", "Together these used 4.7 vCPU-hours."]}}